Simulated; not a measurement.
{"formula": "La6PuO12", "space_group": "R-3", "property": "magnetic ground state among collinear orders", "method": {"name": "r²SCAN", "program": "dft", "known_error": "On compounds of Ce, Yb and the actinides in our tests, it told rightly whether a magnet has a net moment or is an antiferromagnet in 29 of 41, and gave moments to 30 of 43 that have no magnetic order."}, "notes": ["The moments are spins alone, and a site's is that within a sphere whose radius is about 0.4 of its atom's shortest bond.", "A label such as O2 counts that element's sites, in the structure's order.", "The values with spin–orbit coupling rest on a further run, with no atom moved and the spins started along c. All the others leave it out. A small change in an actinide's spin doesn't show that the coupling matters little.", "A partly filled 5f shell has several states in r²SCAN, and a calculation can end in one that is up to 0.1 eV per atom above the lowest, with another gap and another ranking of the magnetic orders.", "The moments on plutonium are the spins alone, without the orbital moment, which opposes the spin and is usually as large or larger. The real moments on plutonium, and their order, may be quite different, or they may vanish.", "r²SCAN puts the filled 5f levels of plutonium too high and the empty ones too low, so the real gap may be much wider than r²SCAN's, as it was by 1.5 to 2 eV in our tests of three dioxides."], "caution": "Some of these results are doubtful; see the notes after them.", "values": {"magnetic_order": "ferromagnetic", "kind_of_order_is_decided_in_this_method": false, "net_moment_μB_per_formula_unit": 2.0, "magnetisation_T": 0.074, "site_moments_μB": {"Pu": 2.09, "O2": -0.07}, "with_spin_orbit": {"sizes_of_spin_moments_μB": {"Pu": 1.9}, "net_spin_moment_μB_per_formula_unit": 1.87}, "without_it_on_the_same_k_points": {"sizes_of_spin_moments_μB": {"Pu": 2.09}, "net_spin_moment_μB_per_formula_unit": 2.0}, "list_of_orders_from_another_structure_or_filling": [{"order": "spins opposed in half of the Pu–Pu pairs at 6.88 Å and none at 6.91 Å", "energy_meV_per_magnetic_atom": -0.1}, {"order": "spins opposed in all of the Pu–Pu pairs at 6.88 Å and all at 6.91 Å", "energy_meV_per_magnetic_atom": -0.1}, {"order": "spins opposed in none of the Pu–Pu pairs at 6.88 Å and all at 6.91 Å", "energy_meV_per_magnetic_atom": 0.0}, {"order": "parallel spins", "energy_meV_per_magnetic_atom": 0}]}, "structure": {"cell": {"a": 10.445, "c": 10.001}, "sites": [["La", "18f", 0.0445, 0.2538, 0.6466], ["Pu", "3a", 0, 0, 0], ["O", "18f", 0.0356, 0.2262, 0.4033], ["O", "18f", 0.0417, 0.1885, 0.8935]], "relaxed_in": "r²SCAN", "starting_structure": "a calculated one from the Alexandria database"}, "ground_state": {"method": "r²SCAN", "program": "dft", "energy_above_hull_meV_per_atom": 0}, "notes_on_the_results": {"notes": ["By their coarse meshes of k-points, the list's energies can be several meV off.", "The runs in the list of orders had another structure, spin state or filling of the orbitals than the ground state, so their energies don't measure the coupling of its spins.", "The lowest orders that were compared lie within 1 meV per magnetic atom of each other, so in this method the crystal would order only below about 10 K, if at all, unless other pairs of spins couple more strongly.", "The magnetic order is undecided, since the lowest states are too close to rank with confidence. One of them has opposed spins and no net moment, and the values are for another.", "No state is clearly lower than this one, of those found from 12 collinear starts. The list's distances and energies, per Pu, are from rougher runs with fewer k-points, on one structure close to the final one. With the two compared states relaxed and with the full k-points, the best other state lies 0.1 meV per Pu lower. That is so slight that parallel spins are shown by convention. In the rougher runs, an opposed order at −0.1 meV per Pu has a gap in r²SCAN that is 0.05 eV wider than parallel spins'.", "Parallel spins gain 253 meV per Pu on leaving the crystal's symmetry, under which the electrons share a degenerate level's orbitals equally. That comes from filling some of those orbitals rather than others, together with the distortion, and mostly from the filling if the atoms hardly move.", "Spin–orbit coupling, which the search of orders leaves out, splits an f shell's levels by itself, so the real crystal may gain nothing by distorting.", "A distortion to a lower symmetry strains the crystal by up to 0.2% and shifts atoms by up to 0.02 Å, which is averaged out in the structure that is given. Before that averaging, Pu has 6 O (2 at 2.06, 2 at 2.08 and 2 at 2.11 Å)."]}}